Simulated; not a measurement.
{"formula": "Ca3Zn8Ga", "space_group": "R3m", "property": "relaxed structure and formation energy", "method": {"name": "r²SCAN", "program": "dft", "known_error": "On alloys and other crystals with few anions or none in our tests, it missed measured formation enthalpies by 0.05 eV per atom and volumes by 1.5% on average. Its competing phases and elements may have used any of our builds. Put on one zero, their energies agreed within 0.13 meV per atom in nine of ten, but about one magnetic run in fifty ended in another state."}, "notes": ["A learned potential took the relaxation's first steps, and DFT finished it. No distortion of lower symmetry was looked for, except any that an order of spins or orbitals brings, so the crystal may be unstable against one.", "The hull is built from a list of measured and predicted phases of these elements, in the same method. Most of those were relaxed by a learned potential and then loosely by DFT, which in a few left the potential's cell as it was.", "The states at the Fermi level are averaged over about 0.1 eV.", "A label such as Ca1 counts that element's sites, in the structure's order.", "The formation energy is relative to fcc Ca, hcp Zn and α-Ga.", "Our list of phases has no other structure of this formula, so none was compared."], "structure": {"cell": {"a": 5.42, "c": 26.343}, "sites": [["Ca", "3a", 0, 0, 0], ["Ca", "3a", 0, 0, 0.1266], ["Ca", "3a", 0, 0, 0.5085], ["Zn", "3a", 0, 0, 0.315], ["Zn", "3a", 0, 0, 0.8159], ["Zn", "9b", 0.1659, 0.8341, 0.3977], ["Zn", "9b", 0.1662, 0.8338, 0.8987], ["Ga", "3a", 0, 0, 0.6334]], "relaxed_in": "r²SCAN", "before_relaxation": {"source": "a calculated one from the Alexandria database", "space_group": "R3m", "cell": {"a": 5.514, "c": 26.583}, "sites": [["Ca", "3a", 0, 0, 0], ["Ca", "3a", 0, 0, 0.1275], ["Ca", "3a", 0, 0, 0.5098], ["Zn", "3a", 0, 0, 0.3156], ["Zn", "3a", 0, 0, 0.8163], ["Zn", "9b", 0.1664, 0.8336, 0.3982], ["Zn", "9b", 0.1665, 0.8335, 0.8997], ["Ga", "3a", 0, 0, 0.633]]}}, "values": {"formation_energy_eV_per_atom": -0.21, "energy_above_hull_meV_per_atom": 124, "cohesive_energy_eV_per_atom": 1.95, "band_gap_eV": 0.0, "states_at_fermi_level_per_eV_per_atom": 0.38, "unenhanced_sommerfeld_coefficient_mJ_per_K2_per_mol_of_atoms": 0.9, "density_g_per_cm3": 5.3, "volume_Å3_per_atom": 18.62, "magnetic_order": "none", "dimensions_of_bonding": 3, "is_polar": true, "nearest_neighbours_Å": {"Zn–Zn": 2.68, "Zn–Ga": 3.01, "Ca–Zn": 3.09}, "neighbours": {"Ca1": "12 Zn (3 at 3.09, 3 at 3.17 and 6 at 3.20 Å), 3 Ga at 3.25 Å and 1 Ca at 3.33 Å", "Ca2": "12 Zn (6 at 3.17 and 6 at 3.19 Å) and 4 Ca (1 at 3.33 and 3 at 3.38 Å)", "Ca3": "12 Zn (6 at 3.10, 3 at 3.20 and 3 at 3.31 Å), 1 Ga at 3.29 Å and 3 Ca at 3.38 Å", "Zn1": "6 Zn (3 at 2.68 and 3 at 2.69 Å), 3 Ga at 3.15 Å and 3 Ca at 3.17 Å [icosahedron]", "Zn2": "6 Zn (3 at 2.68 and 3 at 2.73 Å) and 6 Ca (3 at 3.19 and 3 at 3.20 Å) [icosahedron]", "Zn3": "6 Zn at 2.68 to 2.73 Å, 1 Ga at 3.01 Å and 5 Ca (2 at 3.17, 2 at 3.20 and 1 at 3.31 Å) [icosahedron]", "Zn4": "6 Zn at 2.68 to 2.72 Å, 4 Ca (1 at 3.09, 2 at 3.10 and 1 at 3.19 Å) and 2 Ga at 3.25 Å [icosahedron]", "Ga": "12 Zn (3 at 3.01, 3 at 3.15 and 6 at 3.25 Å) and 4 Ca (3 at 3.25 and 1 at 3.29 Å)"}, "lowest_mixture_of_other_formulas": [{"formula": "CaZn5", "space_group": "P6/mmm", "share_of_atoms": 0.5, "formation_energy_eV_per_atom": -0.263, "structure_is_from": "the Materials Project"}, {"formula": "Ca2Zn3Ga", "space_group": "Cm", "share_of_atoms": 0.5, "formation_energy_eV_per_atom": -0.406, "structure_is_from": "the Materials Project"}], "energy_above_that_mixture_meV_per_atom": 124}, "notes_on_the_results": {"notes": ["No lower state came from starting with parallel or opposed spins."]}, "run_times": {"relaxation_and_ground_state": ["The learned potential PET-MAD, first guess at the structure, which DFT may not use (12 atoms): 10 s on 4 vCPUs (Intel Xeon).", "r²SCAN single point, 9 runs (12 atoms): from 12 s (49 k-points, spin-polarised) to 79 s (196 k-points, spin-polarised, light settings) on 4 vCPUs, summing to 6.1 min.", "r²SCAN single point, 2 runs (24 atoms, 98 k-points, spin-polarised, light settings): 13 s each on 16 vCPUs (AMD EPYC).", "r²SCAN relaxation (12 atoms, 196 k-points, 5 steps): 10 s on 16 vCPUs (AMD EPYC).", "r²SCAN single point with band energies (12 atoms, 242 k-points, bands at 98 k-points): 27 s on 16 vCPUs (AMD EPYC).", "Together these used 42 vCPU-minutes."]}}